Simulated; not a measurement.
{"formula": "C9H12ClCuN5O6", "space_group": "P-1", "property": "band gap", "method": {"name": "HSE06, without phonons or spin–orbit coupling", "program": "dft", "known_error": "In our tests on nine magnetic oxides of copper, HSE06's gap was always wider than the measured one, by 1.4 eV on average."}, "notes": ["The least direct gap is taken within one spin.", "Excitations within a partly filled d shell can absorb light far below this gap.", "Coordinates of k are in the reciprocal axes of the conventional cell.", "The remaining notes are on the crystal's structure and ground state.", "r²SCAN+rVV10 can choose the wrong magnetic order, or give one to a crystal that really has none."], "structure": {"cell": {"a": 6.745, "b": 6.991, "c": 15.762, "alpha": 85.49, "beta": 86.89, "gamma": 65.42}, "sites": [["Cu", "1a", 0, 0, 0], ["Cu", "1d", 0.5, 0, 0], ["C", "2i", 0.0492, 0.1445, 0.8178], ["C", "2i", 0.06, 0.214, 0.6361], ["C", "2i", 0.0643, 0.234, 0.544], ["C", "2i", 0.0607, 0.2636, 0.3683], ["C", "2i", 0.1314, 0.7086, 0.5866], ["C", "2i", 0.1276, 0.7249, 0.4985], ["C", "2i", 0.254, 0.2099, 0.4967], ["C", "2i", 0.2542, 0.2226, 0.4087], ["C", "2i", 0.3808, 0.1216, 0.8156], ["O", "2i", 0.1253, 0.6572, 0.9318], ["O", "2i", 0.2768, 0.9218, 0.0525], ["O", "2i", 0.2733, 0.3462, 0.0526], ["O", "2i", 0.42, 0.7274, 0.7455], ["O", "2i", 0.413, 0.5994, 0.286], ["O", "2i", 0.4622, 0.5191, 0.1535], ["N", "2i", 0.1198, 0.1009, 0.8959], ["N", "2i", 0.2101, 0.16, 0.7654], ["N", "2i", 0.2295, 0.1841, 0.6781], ["N", "2i", 0.3278, 0.0868, 0.8945], ["N", "2i", 0.4852, 0.4621, 0.2329], ["H", "2i", 0.0934, 0.773, 0.3333], ["H", "2i", 0.1099, 0.8344, 0.2012], ["H", "2i", 0.185, 0.542, 0.9766], ["H", "2i", 0.1407, 0.3332, 0.0752], ["H", "2i", 0.2488, 0.6345, 0.893], ["H", "2i", 0.279, 0.6749, 0.6204], ["H", "2i", 0.2749, 0.7042, 0.4615], ["H", "2i", 0.3381, 0.779, 0.0776], ["H", "2i", 0.3386, 0.3872, 0.0978], ["H", "2i", 0.4012, 0.1803, 0.53], ["H", "2i", 0.3998, 0.2035, 0.371], ["H", "2i", 0.4668, 0.8781, 0.2081], ["Cl", "2i", 0.0593, 0.2836, 0.2576]], "relaxed_in": "r²SCAN+rVV10", "starting_structure": "a measured one from the Crystallography Open Database"}, "values": {"band_gap_eV": 3.64, "gap_type": "indirect", "valence_top_at": "zone-boundary point k = (0, 0, 0.5)", "conduction_bottom_at": "zone-boundary point k = (0.5, 0.5, 0)", "least_direct_gap_eV": 3.69, "least_direct_gap_at": "zone-boundary point k = (0.5, 0.5, 0)", "sizes_of_the_largest_moments_within_atomic_spheres_μB": {"Cu": 0.75}}, "ground_state": {"method": "r²SCAN+rVV10", "program": "dft", "energy_above_hull_meV_per_atom": 378, "band_gap_eV": 1.93, "magnetic_order": "ferrimagnetic"}, "notes_on_the_results": {"notes": ["Both edges belong to the spin of the positive moments.", "The remaining notes are on the crystal's structure and ground state.", "Its opposed Cu moments are equal, as in an antiferromagnet, and it counts as ferrimagnetic only because no symmetry relates their sites."]}, "run_times": {"this_property": ["HSE06 single point with band energies (68 atoms, 12 k-points, bands at 6 k-points, spin-polarised): 60 s on 32 vCPUs (AMD EPYC)."]}}